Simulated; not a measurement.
{"formula": "Al2O3", "crystal": "Al2O3", "space_group": "R-3c", "property": "how much a point defect lowers the lattice thermal conductivity", "of": {"defect": "As on O's site", "site": "18e (0.3063, 0, 0.25)", "charge": 0, "unpaired_electrons": 1, "guest's_distance_from_that_site_in_r²SCAN_Å": 0.2, "masses_amu": {"As": 74.9, "O": 16.0}, "1e20_per_cm3_as_percent_of_the_atoms": 0.085}, "series": ["Defects on O's site in Al2O3, at a charge of 0, as scatterers of heat", "As on O's site in Al2O3, at each charge, as a scatterer of heat", "As on O's site in different crystals, at a charge of 0, as a scatterer of heat"], "method": {"programs": "VASP 6.6.1 for the forces, phono3py 4.13 for three-phonon scattering and the Boltzmann equation, FourPhonon 1.3 for four-phonon scattering, and our own scripts for the sum over the three lowest branches, isotope scattering (by Tamura's formula), relaxations, force constants and T-matrix", "steps": ["The defect's spin and starting structure were taken from a separate search of ours in VASP, among several structures. By that search's energies in r²SCAN, set against HSE06's band edges, this is its stable charge for Fermi levels from 3.78 to 4.83 eV above the valence-band top, in a gap of 8.11 eV.", "It was relaxed in r²SCAN in supercells of 80 and 160 sites, and from r²SCAN's structure in HSE06 and in PBEsol in 80, each at that method's own lattice constants, with its spin held. Its distances and stretching constants are given for the large supercell in r²SCAN, and for the small one in the other two. ", "In each of those, force constants were calculated for the guest and its first neighbours, and for any far-moved or spin-bearing atoms and their neighbours, by moves of ±0.02 Å, with symmetry used for equivalent atoms. In r²SCAN's small supercell that was done for the nearest 19 atoms, out to about the second neighbours, and every method takes the outer ones' part from there. HSE06 and PBEsol take the change from the small supercell to the large one from r²SCAN. Further out, to about 8 Å, the change in the force constants comes from the defect's strain and the pure crystal's third-order constants.", "Each phonon's rate of scattering is the T-matrix's, which holds to all orders for one defect in an endless crystal (after Mingo and others, 2010). It's averaged over the defect's orientations, multiplied by the concentration, and added to the phonon's other rates. A rate that is given for a frequency is a weighted mean over the phonons within about 12% of it, each scaled to it as the fourth power (or within about 20% and as the square, for the pure crystal's). So near a sharp resonance it can be far from the rate at that very frequency. Mass and bonds interfere, so their separate parts don't add up to the whole. A resonance here is a frequency at which one scattering channel's phase shift rises through an odd multiple of π/2, where that channel scatters as strongly as it can. It may be sharp or very broad, and is counted only if the shift goes on by at least 0.1π before it falls back. The shifts are found with the crystal's spectrum smoothed over about 0.2% of its highest frequency, so a resonance that needs a sharper feature of that spectrum, such as a flat band's edge, isn't counted. In 200 tests on coarser grids of frequencies and wavevectors, 96% gave the same result within 3%. In the others the lowest resonance moved by up to 60%, or was found on only one grid.", "The pure crystal was relaxed in each method, at 0 K and with no thermal expansion. HSE06's was relaxed in r²SCAN with the hybrid's change in the forces and stress added, as found in a supercell of 80 atoms.", "Its harmonic force constants come from moving each atom by ±0.02 Å, in r²SCAN in a supercell of 160 atoms. HSE06's and PBEsol's are those, plus the method's own difference from r²SCAN in 80 atoms. Each supercell has one k-point, away from Γ, and a cutoff of 420 eV. The dipoles' long-range part has VASP's Born charges in PBEsol, and the electronic permittivity in r²SCAN from our DFT code. It's multiplied by 1.01 in HSE06 and 0.92 in PBEsol, as fitted to their distant force constants.", "Its third- and fourth-order constants were fitted to the forces in small, randomly shaken supercells, in r²SCAN and in PBEsol. HSE06 has no fit of its own. It takes r²SCAN's, with the third order multiplied by 0.99, the ratio of the two methods' cubic forces in one shaken supercell.", "The conductivity is the lattice's alone, with three-phonon, four-phonon and natural isotope scattering, and is a mean over directions unless one is named. Relaxation times were summed over a mesh of 2,535 wavevectors, except in the three lowest branches, which our own script summed over 6,000 distinct ones that crowd towards Γ. There the three- and four-phonon rates are interpolated, with the three-phonon ones near Γ calculated on meshes two and four times as fine. For longer waves than were calculated, both are taken to fall as the square of the frequency. What the full solution of the Boltzmann equation adds to the relaxation times' result was taken from a mesh of 441 wavevectors, and the tunnelling between branches was added."], "known_error": "This method missed our pass mark against measurements at 300 K. For 11 impurities that give few free carriers, r²SCAN's added thermal resistivity is typically off by a factor of 1.6, either way, where the mark was 1.5. The worst three are off by 2.5 to 3, and the conductivity itself typically by 22%. Of 21 pairs of their samples that differ clearly, 15 are in the right order. A twelfth impurity gave no result. No oxide is in that check. The change in the force constants is cut off beyond the nearest atoms, in every method alike. Against r²SCAN's own forces for a frozen sound wave, on ten dopants, that put the bonds' part of the scattering off by about 10% in the middle of the acoustic band, and by a typical factor of 1.5 (2.7 at worst) at the lowest frequencies tested, either way. Against published calculations of 12 defects, r²SCAN's added resistivity is within 40% for nine. For three shallow dopants it's about two to four times smaller than theirs, which we haven't explained."}, "results": {"r²SCAN": {"mean_conductivity_at_300_K_W_per_m_K": {"pure": 38.8, "1e17 per cm³": 38.8, "1e18 per cm³": 38.5, "1e19 per cm³": 36.2, "1e20 per cm³": 25.5, "1e21 per cm³": 11.6}, "defects_per_cm3_that_lower_it_by": {"a tenth": 1.6e+19, "half": 2.4e+20}, "with_1e20_defects_per_cm3": {"fall_at_300_K_percent": 34, "added_thermal_resistivity_at_300_K_m_K_per_kW": 14, "conductivity_at_300_K_with_part_of_the_scattering_W_per_m_K": {"the change of mass alone": 32.5, "the change of the bonds alone": 27.0}, "other_conductivities_W_per_m_K": {"across c, at 300 K": {"pure": 38.9, "with_defects": 25.9}, "along c, at 300 K": {"pure": 38.7, "with_defects": 24.6}, "at 200 K": {"pure": 76.0, "with_defects": 39.5}, "at 400 K": {"pure": 26.5, "with_defects": 19.5}, "at 600 K": {"pure": 16.7, "with_defects": 13.8}, "with boundaries that limit free paths to 20 nm, at 300 K": {"pure": 13.3, "with_defects": 10.0}, "with boundaries that limit free paths to 100 nm, at 300 K": {"pure": 22.5, "with_defects": 14.7}, "with boundaries that limit free paths to 1000 nm, at 300 K": {"pure": 32.2, "with_defects": 20.0}}, "below_which_half_of_the_heat_is_carried_by_relaxation_times_at_300_K": {"frequency_THz": {"pure": 5.1}, "free_path_nm": {"pure": 53}}, "mean_scattering_rates_of_phonons_at_300_K_per_ns": {"2 THz": {"by_the_defects": 3.0, "by_their_mass_alone": 0.39, "by_their_bonds_alone": 2.4, "in_the_pure_crystal": 33}, "3 THz": {"by_the_defects": 47, "by_their_mass_alone": 2.7, "by_their_bonds_alone": 17, "in_the_pure_crystal": 75}, "4 THz": {"by_the_defects": 150, "by_their_mass_alone": 14, "by_their_bonds_alone": 140, "in_the_pure_crystal": 130}, "6 THz": {"by_the_defects": 260, "by_their_mass_alone": 130, "by_their_bonds_alone": 230, "in_the_pure_crystal": 260}, "8 THz": {"by_the_defects": 200, "by_their_mass_alone": 70, "by_their_bonds_alone": 190, "in_the_pure_crystal": 360}, "12 THz": {"by_the_defects": 210, "by_their_mass_alone": 30, "by_their_bonds_alone": 210, "in_the_pure_crystal": 350}}}, "lowest_resonance": {"frequency_THz": 3.4}, "the_guest's_neighbours": [{"to": "2 Al", "distance_Å": 2.14, "stretching_constant_eV_per_Å2": 19.8}, {"to": "2 Al", "distance_Å": 2.27, "stretching_constant_eV_per_Å2": 11.0}], "O's_neighbours_in_the_pure_crystal": [{"to": "2 Al", "distance_Å": 1.85, "stretching_constant_eV_per_Å2": 6.7}, {"to": "2 Al", "distance_Å": 1.97, "stretching_constant_eV_per_Å2": 1.5}], "principal_stiffnesses_against_moving_that_atom_alone_eV_per_Å2": {"As": [9.9, 29.7, 41.7], "O in the pure crystal": [12.8, 19.9, 25.5]}}, "HSE06": {"mean_conductivity_at_300_K_W_per_m_K": {"pure": 36.7, "1e17 per cm³": 36.6, "1e18 per cm³": 36.4, "1e19 per cm³": 34.3, "1e20 per cm³": 24.4, "1e21 per cm³": 11.2}, "defects_per_cm3_that_lower_it_by": {"a tenth": 1.7e+19, "half": 2.6e+20}, "with_1e20_defects_per_cm3": {"fall_at_300_K_percent": 33, "added_thermal_resistivity_at_300_K_m_K_per_kW": 14, "conductivity_at_300_K_with_part_of_the_scattering_W_per_m_K": {"the change of mass alone": 30.9, "the change of the bonds alone": 25.9}, "other_conductivities_W_per_m_K": {"across c, at 300 K": {"pure": 36.7, "with_defects": 24.8}, "along c, at 300 K": {"pure": 36.6, "with_defects": 23.6}, "at 200 K": {"pure": 71.3, "with_defects": 37.7}, "at 400 K": {"pure": 25.2, "with_defects": 18.7}, "at 600 K": {"pure": 15.9, "with_defects": 13.2}, "with boundaries that limit free paths to 20 nm, at 300 K": {"pure": 12.9, "with_defects": 9.78}, "with boundaries that limit free paths to 100 nm, at 300 K": {"pure": 21.5, "with_defects": 14.3}, "with boundaries that limit free paths to 1000 nm, at 300 K": {"pure": 30.5, "with_defects": 19.3}}, "below_which_half_of_the_heat_is_carried_by_relaxation_times_at_300_K": {"frequency_THz": {"pure": 5.1}, "free_path_nm": {"pure": 51}}, "mean_scattering_rates_of_phonons_at_300_K_per_ns": {"2 THz": {"by_the_defects": 3.2, "by_their_mass_alone": 0.41, "by_their_bonds_alone": 2.6, "in_the_pure_crystal": 35}, "3 THz": {"by_the_defects": 60, "by_their_mass_alone": 2.8, "by_their_bonds_alone": 19, "in_the_pure_crystal": 80}, "4 THz": {"by_the_defects": 160, "by_their_mass_alone": 15, "by_their_bonds_alone": 160, "in_the_pure_crystal": 140}, "6 THz": {"by_the_defects": 250, "by_their_mass_alone": 130, "by_their_bonds_alone": 230, "in_the_pure_crystal": 280}, "8 THz": {"by_the_defects": 200, "by_their_mass_alone": 67, "by_their_bonds_alone": 190, "in_the_pure_crystal": 380}, "12 THz": {"by_the_defects": 220, "by_their_mass_alone": 30, "by_their_bonds_alone": 220, "in_the_pure_crystal": 380}}}, "lowest_resonance": {"frequency_THz": 3.3}, "the_guest's_neighbours": [{"to": "2 Al", "distance_Å": 2.14, "stretching_constant_eV_per_Å2": 20.1}, {"to": "2 Al", "distance_Å": 2.27, "stretching_constant_eV_per_Å2": 10.9}], "O's_neighbours_in_the_pure_crystal": [{"to": "2 Al", "distance_Å": 1.85, "stretching_constant_eV_per_Å2": 6.4}, {"to": "2 Al", "distance_Å": 1.97, "stretching_constant_eV_per_Å2": 1.4}], "principal_stiffnesses_against_moving_that_atom_alone_eV_per_Å2": {"As": [9.7, 29.3, 41.1], "O in the pure crystal": [12.7, 19.8, 25.4]}}, "PBEsol": {"mean_conductivity_at_300_K_W_per_m_K": {"pure": 35.9, "1e17 per cm³": 35.9, "1e18 per cm³": 35.6, "1e19 per cm³": 33.6, "1e20 per cm³": 23.9, "1e21 per cm³": 10.9}, "defects_per_cm3_that_lower_it_by": {"a tenth": 1.7e+19, "half": 2.6e+20}, "with_1e20_defects_per_cm3": {"fall_at_300_K_percent": 33, "added_thermal_resistivity_at_300_K_m_K_per_kW": 14, "conductivity_at_300_K_with_part_of_the_scattering_W_per_m_K": {"the change of mass alone": 30.2, "the change of the bonds alone": 25.5}, "other_conductivities_W_per_m_K": {"across c, at 300 K": {"pure": 36.1, "with_defects": 24.4}, "along c, at 300 K": {"pure": 35.5, "with_defects": 22.9}, "at 200 K": {"pure": 69.5, "with_defects": 36.8}, "at 400 K": {"pure": 24.7, "with_defects": 18.4}, "at 600 K": {"pure": 15.6, "with_defects": 12.9}, "with boundaries that limit free paths to 20 nm, at 300 K": {"pure": 12.7, "with_defects": 9.65}, "with boundaries that limit free paths to 100 nm, at 300 K": {"pure": 21.2, "with_defects": 14.1}, "with boundaries that limit free paths to 1000 nm, at 300 K": {"pure": 29.9, "with_defects": 19.0}}, "below_which_half_of_the_heat_is_carried_by_relaxation_times_at_300_K": {"frequency_THz": {"pure": 5.0}, "free_path_nm": {"pure": 49}}, "mean_scattering_rates_of_phonons_at_300_K_per_ns": {"2 THz": {"by_the_defects": 3.3, "by_their_mass_alone": 0.45, "by_their_bonds_alone": 2.5, "in_the_pure_crystal": 36}, "3 THz": {"by_the_defects": 120, "by_their_mass_alone": 3.2, "by_their_bonds_alone": 18, "in_the_pure_crystal": 81}, "4 THz": {"by_the_defects": 160, "by_their_mass_alone": 19, "by_their_bonds_alone": 150, "in_the_pure_crystal": 140}, "6 THz": {"by_the_defects": 240, "by_their_mass_alone": 120, "by_their_bonds_alone": 220, "in_the_pure_crystal": 280}, "8 THz": {"by_the_defects": 190, "by_their_mass_alone": 63, "by_their_bonds_alone": 190, "in_the_pure_crystal": 360}, "12 THz": {"by_the_defects": 210, "by_their_mass_alone": 31, "by_their_bonds_alone": 210, "in_the_pure_crystal": 380}}}, "lowest_resonance": {"frequency_THz": 3.2}, "the_guest's_neighbours": [{"to": "2 Al", "distance_Å": 2.15, "stretching_constant_eV_per_Å2": 19.4}, {"to": "2 Al", "distance_Å": 2.28, "stretching_constant_eV_per_Å2": 10.5}], "O's_neighbours_in_the_pure_crystal": [{"to": "2 Al", "distance_Å": 1.86, "stretching_constant_eV_per_Å2": 6.4}, {"to": "2 Al", "distance_Å": 1.97, "stretching_constant_eV_per_Å2": 1.6}], "principal_stiffnesses_against_moving_that_atom_alone_eV_per_Å2": {"As": [8.7, 27.4, 39.1], "O in the pure crystal": [11.6, 18.5, 23.9]}}}, "agreement": "At 300 K, 1e20 of these defects per cm³ lower the mean conductivity by 34% in r²SCAN, 33% in HSE06 and 33% in PBEsol. So the methods agree closely on the added resistivity, whose largest value is 1.04 times the smallest. Beside that of the O that it replaces, the guest's mean stiffness is 40% higher in r²SCAN, 38% higher in HSE06 and 39% higher in PBEsol. In every method the change of the bonds alone scatters more than that of mass. The lowest resonance is at 3.4 THz in r²SCAN, 3.3 THz in HSE06 and 3.2 THz in PBEsol.", "structure": {"host": {"cell_in_Å": {"r²SCAN": {"a": 4.754, "c": 12.98}, "HSE06": {"a": 4.751, "c": 12.973}, "PBEsol": {"a": 4.773, "c": 13.008}}, "sites_in_r²SCAN": [["Al", "12c", 0.0, 0.0, 0.1482], ["O", "18e", 0.3063, 0.0, 0.25]], "starting_structure": "a measured one from the Crystallography Open Database"}, "the_guest's_place_in_r²SCAN_as_fractions_of_the_cell": [0.349, 0.0, 0.25], "nearby_atoms_in_r²SCAN_in_Å_from_the_guest_with_x_along_a_and_y_in_the_plane_of_a_and_b": [["As", 0.0, 0.0, 0.0], ["Al", 0.96, 1.65, -0.97], ["Al", 0.96, -1.65, 0.98], ["Al", -1.76, 0.13, -1.42], ["Al", -1.76, -0.13, 1.42], ["O", 1.54, 0.18, -2.25], ["O", 1.54, -0.18, 2.26], ["O", -0.95, -1.45, -2.16], ["O", -0.95, 1.45, 2.16], ["O", -2.49, 1.3, -0.03], ["O", -0.75, 1.44, -2.29], ["O", -0.75, -1.44, 2.29], ["O", -2.49, -1.3, 0.03], ["O", 2.52, -1.32, 0.05], ["O", 2.52, 1.32, -0.05], ["O", 0.01, 2.94, -0.04], ["O", 0.01, -2.94, 0.04]]}, "notes": {"on all the methods": ["These values are for this defect alone, spread at random, with no clusters or precipitates. The higher concentrations may be far more than the crystal can dissolve.", "Scattering by the defect's spin, or by its hopping between equivalent distortions, is left out.", "Spin–orbit coupling is left out.", "In r²SCAN, the added resistivity at 1e20 per cm³ changes by 0.34% without the finest mesh of wavevectors, by relaxation times, and by 1.5% if the second neighbours' own force constants come from the strain alone.", "One of the pure crystal's shear moduli can be found from its long waves in two ways, which elasticity requires to agree. As speeds of sound, they differ by 7% in r²SCAN, probably from errors in the supercell's most distant force constants. ", "The pure crystal's own force constants and scattering rates were calculated once beforehand, in 304 core-hours, which the runs below leave out."]}, "run_times": ["r²SCAN relaxation in VASP (80 atoms): 621 s on 16 vCPUs (AMD EPYC).", "r²SCAN force constants in VASP, 3 runs (80 atoms): 994 to 2,056 s each on 16 vCPUs (AMD EPYC).", "the change in the force constants, and the supercell's stability, 4 runs: 1 to 2 s each on 4 vCPUs (AMD EPYC, Intel Xeon).", "r²SCAN relaxation in VASP (160 atoms): 717 s on 32 vCPUs (Intel Xeon).", "r²SCAN force constants in VASP, 8 runs (160 atoms): 877 to 2,407 s each on 32 vCPUs (AMD EPYC, Intel Xeon).", "the T-matrix, and the Boltzmann equation in phono3py, 3 runs: 199 to 370 s each on 16 vCPUs (AMD EPYC, Intel Xeon).", "the scattering's phase shifts, for any resonances, 3 runs: 56 to 82 s each on 16 vCPUs (AMD EPYC).", "HSE06 relaxation in VASP (80 atoms): 1,217 s on 16 vCPUs (AMD EPYC).", "HSE06 single point, with the orbitals' phases, in VASP (80 atoms): 634 s on 16 vCPUs (AMD EPYC).", "HSE06 force constants in VASP, 8 runs (80 atoms): 1,584 to 2,889 s each on 16 vCPUs (AMD EPYC, Intel Xeon).", "PBEsol relaxation in VASP (80 atoms): 183 s on 16 vCPUs (AMD EPYC).", "PBEsol force constants in VASP (80 atoms): 2,259 s on 16 vCPUs (AMD EPYC)."]}